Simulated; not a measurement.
{"formula": "LiErW2O8", "space_group": "P2/c", "property": "orbital make-up of the electronic states", "method": {"name": "r²SCAN, with Löwdin's projections of the states", "program": "our DFT code", "known_error": "In our tests on 61 crystals, our DFT code and VASP agreed within 0.05 eV on a centre and 1 point on a share nine times in ten, but another choice of orbitals often changes a share by 10 to 60% of itself, and typically moves a centre by 0.1 eV, or by 0.3 for an early metal's d and 0.7 for a metal's p."}, "notes": ["Our DFT code projects the states on free atoms' orbitals, made orthogonal by Löwdin's method, and our own script averages over energy, so counts and shares are approximate.", "A shell's centre is the mean energy of the middle 80% of its filled states, over all its element's atoms, and its marks are the means around their 10% and 90% points. Its count includes its share of the bonds, so a formally empty shell has one too.", "What a shell has below the lowest energy that is counted, as in the 2s bands of N, O and F, is left out, so its count can be short.", "Energies are from the valence-band top, and states are counted down to −12 eV. A shell may have gaps between its marks, so its centre is a mean and needn't be a level. Weight in a distant band can pull a mark far out, and the centre too.", "The shares of the highest filled and the lowest empty state are means over any states that are degenerate with them. Those within 0.3 eV can differ, since a flatter band nearby can outweigh that state.", "The rest of the states lies in shells that aren't named, such as most elements' outer s, or in no orbital, as between the atoms. Most metals' empty p shells aren't projected on, so their neighbours' counts and shares take in part of that weight.", "The d shell of Er is wide enough to take in part of the neighbours' states, so its weight in the filled states can be too high.", "These states are calculated without spin–orbit coupling, which would split W 5d.", "The remaining notes are on the crystal's structure and ground state.", "Er is calculated as trivalent, with its 4f electrons held in the core, so their moment and levels are left out. Its PAW file is pslibrary's, regenerated with an added f projector that was set by agreement with VASP.", "The gap in r²SCAN is usually too narrow, but the 4f levels that are left out, above all Pr's and Tb's, can really lie inside a wide gap, and make the real one narrower still.", "The ground state's values with spin–orbit coupling are our DFT code's without it, plus the changes that VASP finds in r²SCAN, since our DFT code can't add it with our PAW files that hold 4f electrons in the core."], "values": {"filled_shells": {"Er 5d": {"electrons_per_atom": 1.1, "centre_eV": -2.98, "lower_mark_eV": -4.9, "upper_mark_eV": -0.9}, "W 5d": {"electrons_per_atom": 3.0, "centre_eV": -3.9, "lower_mark_eV": -5.1, "upper_mark_eV": -2.0}, "O 2p": {"electrons_per_atom": 4.8, "centre_eV": -2.16, "lower_mark_eV": -4.6, "upper_mark_eV": -0.4}}, "shares_within_0.3_eV_of_the_valence_band_top_percent": {"O 2p": 97, "W 5d": 1, "Er 5d": 1, "the rest": 1}, "shares_within_0.3_eV_of_the_conduction_band_bottom_percent": {"W 5d": 67, "O 2p": 24, "Er 5d": 4, "the rest": 4}, "shares_of_the_highest_filled_state_percent": {"O 2p": 98, "the rest": 1}, "shares_of_the_lowest_empty_state_percent": {"W 5d": 69, "O 2p": 21, "Er 5d": 6, "the rest": 4}}, "structure": {"cell": {"a": 4.97, "b": 5.845, "c": 10.838, "beta": 114.23}, "sites": [["Li", "2e", 0, 0.2657, 0.25], ["Er", "2f", 0.5, 0.6892, 0.25], ["W", "4g", 0.2657, 0.181, 0.0169], ["O", "4g", 0.1513, 0.1079, 0.5964], ["O", "4g", 0.2275, 0.3739, 0.1354], ["O", "4g", 0.2848, 0.3675, 0.89], ["O", "4g", 0.35, 0.089, 0.3869]], "relaxed_in": "r²SCAN", "starting_structure": "a calculated one from the Materials Project"}, "ground_state": {"method": "r²SCAN", "program": "our DFT code", "energy_above_hull_meV_per_atom": 0, "magnetic_order_without_4f_moments": "none"}, "run_times": {"this_property": ["Our DFT code, r²SCAN single point with density of states (24 atoms, 75 k-points, 660-point k-mesh for the density of states): 45 s on 16 vCPUs (AMD EPYC)."]}}